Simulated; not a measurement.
{"material": "amorphous SiO₂/largely crystalline HfO₂ with an oxide layer of 75% Ti and 25% Dy", "family": "dipole layers between amorphous silica and largely crystalline hafnia", "design": {"dopant": "Dy", "codopant": "Ti", "share": 75}, "added_cations_1e14_per_cm2": {"Dy": 1.81, "Ti": 5.44}, "method": "Learned potentials made this structure. NEP89 quenched the two films, and PET-MAD relaxed them, and then, with every mass set to 25 u, melted the middle of the stack at 5000 K, held it at 3200 K for 4.5 ps, cooled it to 1400 K in 9 ps and then to 100 K, and relaxed it. r²SCAN in our DFT code at 500 eV (PAW, Γ point, dipole correction) then relaxed it for up to 12 steps, towards 0.12 eV/Å. Atoms tagged 0 stayed where the potentials put them, and those tagged 2 moved as one body. The undoped stacks' and crystalline oxides' values were calculated beforehand in our DFT code, with the same PAW files. A threshold shift is the vacuum step of a blank, which is the same stack with a layer of HfO₂, less this stack's. The learned potential is poor for open 4f shells, so it melted Y in place of Dy, and only the DFT relaxation tells the two apart. There Dy is trivalent, with its 4f electrons held in the core, so their levels are left out of the gap.", "check_against_measurements": "This method missed its check: for six elements, differences between mean shifts were 0.32 V off, where 0.25 was allowed and predicting no change gives 0.44. That supports a large change's direction, and not its size. The other quantities are unchecked. Measured with Dy alone, in other stacks: about −0.25 V from a 1 nm cap, of which an unknown share reached the interface (Van Elshocht et al., Journal of Vacuum Science and Technology B 27, 209, 2009). Measured with Ti alone, in other stacks: about +0.25 V for 1 nm of its oxide (Maeng et al., Applied Physics Letters 96, 082905, 2010).", "limits": "There is no silicon channel, gate metal or fixed charge, and the layer was put at the interface by hand. The potentials have no explicit long-range electrostatics. PET-MAD's energies favour large dipoles more than r²SCAN's do, so it probably exaggerates differences between layers. The slab's free faces can set its gap. The melt's height is fixed by an assumed volume for each oxide, which the added thickness mostly repeats.", "note": "This is one small glass. Its step scatters from glass to glass by 0.6 to 1.2 V, depending on the layer, so only the mean of many is a prediction. A state's shares are as our DFT code divides it among the atoms, and another division would give other shares.", "caution": "Some of these results are doubtful; see the notes after them.", "zero_of_the_shifts": "The blank only adds HfO₂ to HfO₂, which should shift nothing, yet its vacuum step lies 0.26 ± 0.05 V from that of the stack with no layer, for an unknown cause. So the zero of these shifts is unsure by about that much, and those from the blank were mostly more negative than the measured ones. This layer's mean shift is negative from the blank and positive from the stack with no layer, so the calculation doesn't show which way it moves a threshold.", "threshold_shift_of_all_cells_V": {"mean": -0.011, "standard_error": 0.064, "cells": 127, "mean_from_the_stack_with_no_layer": 0.257}, "r2SCAN": {"vacuum_step_hafnia_less_silica_eV": -1.354, "slab_gap_eV": 3.094, "highest_filled_state_shares": {"Si": 0.01, "O": 0.95, "Hf": 0.03, "Ti": 0.01, "Dy": 0.0}, "lowest_empty_state_shares": {"Si": 0.0, "O": 0.21, "Hf": 0.05, "Ti": 0.74, "Dy": 0.0}, "threshold_shift_V": -0.126, "largest_force_left_eV_per_angstrom": 0.148, "dopants": {"Dy": {"effective_coordination_number": 5.55, "oxygen_bond_angstrom": 2.281, "share_of_its_oxygens_on_Si": 0.33, "share_of_its_oxygens_on_Hf": 0.67}, "Ti": {"effective_coordination_number": 4.27, "oxygen_bond_angstrom": 1.866, "share_of_its_oxygens_on_Si": 0.46, "share_of_its_oxygens_on_Hf": 0.54}}, "Si_O_Si_bridges": 41, "oxygens_on_one_Si": 14, "O_O_bonds": 0}, "structure_from_the_learned_potentials": {"cell_angstrom": [10.5, 10.5, 29.0], "elements": "Si O Si O O O O O O Si O O Si O O O Si O O O Si O O O Si O O O O O Si O Si Si Si Si Si Si O O O O O Si Si O O O Si O O Si O Si Si O O Si O Si O O O O Si O O O O O Si O O Hf O O O O O O O O Hf Hf O Hf O O Hf O O O O O O O O O Hf Hf Hf Hf Hf Hf Hf O Hf O O O O O Hf Hf Hf Hf O O O Hf O O O Hf O O O Hf O O O O O Hf Hf O O O O Hf O Hf O O Ti Ti Dy Ti O O Ti O O O O O O Ti O Ti O Dy O O O O O", "tags": "00101001100001000111111100000101000011100011011011010110011001000110111021122122111211212121211222121211122111121121221122221122221212211212122111111111111111111111111", "positions_angstrom": [[4.132, 8.754, 5.956], [2.688, 8.373, 5.254], [1.731, 9.39, 12.888], [7.721, 10.191, 6.317], [8.082, 8.444, 12.304], [3.812, 10.216, 6.564], [1.936, 1.716, 6.074], [4.248, 2.632, 10.292], [3.02, 8.824, 12.074], [5.612, 3.394, 6.668], [0.353, 2.418, 8.164], [10.269, 0.332, 6.67], [8.254, 7.881, 8.491], [9.176, 2.708, 10.349], [8.756, 3.938, 7.926], [3.432, 5.638, 8.374], [9.342, 2.672, 8.758], [1.868, 1.785, 10.826], [6.507, 9.613, 14.141], [6.715, 1.845, 10.341], [4.023, 9.013, 10.797], [6.183, 4.364, 10.731], [8.622, 0.329, 11.547], [1.462, 6.43, 10.151], [0.407, 1.832, 6.626], [3.043, 1.366, 8.344], [9.001, 9.326, 8.474], [4.945, 4.82, 6.245], [0.233, 7.231, 5.576], [0.29, 9.337, 12.053], [9.237, 6.753, 6.014], [3.574, 7.932, 9.69], [8.638, 3.799, 6.3], [2.546, 6.866, 8.999], [3.883, 5.871, 6.819], [1.753, 7.31, 6.101], [1.497, 5.63, 11.608], [8.077, 1.828, 11.236], [3.804, 0.035, 10.355], [9.83, 2.774, 5.799], [2.514, 5.866, 5.924], [5.71, 3.415, 8.272], [10.459, 2.265, 12.764], [1.463, 1.943, 12.39], [7.04, 8.724, 6.098], [8.1, 5.156, 12.47], [1.621, 8.717, 14.314], [8.46, 1.379, 8.28], [5.733, 3.075, 9.874], [1.945, 0.529, 13.164], [4.424, 7.41, 6.844], [6.882, 7.886, 11.265], [5.634, 8.903, 5.294], [6.534, 5.078, 12.141], [9.25, 9.677, 12.493], [9.16, 6.843, 7.637], [8.917, 5.226, 5.586], [3.209, 1.463, 9.942], [7.766, 7.468, 9.965], [3.354, 1.25, 6.775], [6.888, 8.104, 7.62], [0.154, 4.734, 11.838], [7.098, 3.296, 6.003], [4.581, 2.198, 6.264], [8.854, 0.055, 7.43], [2.426, 2.869, 13.352], [7.911, 2.658, 12.6], [1.863, 7.658, 7.721], [6.116, 6.642, 11.95], [5.648, 8.911, 11.028], [5.784, 0.12, 15.167], [8.114, 7.74, 5.351], [9.181, 1.566, 23.692], [6.731, 9.202, 18.17], [7.903, 4.838, 20.028], [6.372, 1.563, 23.742], [9.182, 5.068, 23.689], [5.051, 8.29, 18.984], [1.442, 3.314, 21.93], [3.937, 8.564, 23.693], [8.423, 3.412, 17.882], [0.518, 8.405, 16.523], [8.245, 5.929, 15.959], [10.476, 10.313, 23.318], [2.342, 6.83, 18.158], [4.079, 3.512, 19.588], [3.932, 1.571, 23.688], [6.803, 6.771, 14.797], [7.809, 1.565, 22.219], [3.144, 1.604, 19.922], [3.973, 6.814, 21.733], [0.042, 8.57, 19.509], [9.188, 8.566, 23.692], [8.408, 10.372, 17.884], [2.876, 10.301, 18.105], [3.929, 5.068, 23.693], [6.371, 5.064, 23.743], [3.967, 3.321, 21.733], [1.77, 1.61, 18.137], [5.226, 6.815, 23.318], [0.78, 6.99, 14.956], [2.561, 5.066, 22.217], [9.463, 3.253, 19.656], [1.522, 8.764, 18.242], [3.824, 6.804, 19.601], [6.692, 3.315, 21.929], [10.479, 6.815, 23.314], [5.16, 5.39, 19.045], [5.746, 9.941, 16.606], [9.35, 6.975, 14.498], [0.103, 4.943, 19.291], [9.218, 3.314, 21.735], [1.356, 5.034, 17.598], [9.607, 9.928, 16.25], [7.809, 5.065, 22.218], [4.164, 10.192, 19.65], [9.221, 10.313, 21.734], [1.122, 5.065, 23.74], [1.553, 6.404, 13.092], [9.443, 10.453, 19.592], [1.122, 1.564, 23.746], [6.378, 8.566, 23.744], [6.695, 10.314, 21.926], [5.221, 3.315, 23.316], [5.834, 3.041, 18.79], [2.038, 1.384, 16.096], [6.697, 6.816, 21.932], [5.229, 10.313, 23.317], [1.445, 10.315, 21.93], [3.972, 10.312, 21.735], [10.189, 5.909, 16.791], [9.222, 6.816, 21.732], [2.763, 8.588, 20.112], [2.564, 8.566, 22.219], [2.558, 1.565, 22.219], [9.246, 9.729, 14.122], [2.847, 5.065, 20.168], [1.448, 6.817, 21.924], [7.607, 6.33, 17.852], [10.472, 3.314, 23.319], [0.454, 3.131, 17.226], [7.814, 8.565, 22.22], [1.128, 8.563, 23.741], [8.281, 1.572, 20.148], [9.384, 2.988, 16.322], [3.029, 1.622, 14.726], [3.291, 4.875, 13.749], [6.78, 4.535, 18.449], [6.702, 4.398, 16.269], [2.913, 4.88, 11.675], [7.694, 8.244, 14.406], [8.117, 8.501, 16.255], [2.774, 3.468, 18.06], [9.143, 4.148, 14.852], [4.291, 0.377, 14.59], [4.185, 3.158, 15.219], [2.034, 5.499, 15.636], [5.953, 3.35, 14.97], [5.628, 4.441, 13.383], [9.371, 3.878, 12.881], [9.38, 1.367, 15.76], [9.186, 6.754, 19.42], [7.964, 8.705, 19.94], [0.318, 1.732, 19.634], [6.478, 1.633, 15.162], [5.937, 0.188, 19.185], [0.36, 0.032, 17.864]]}, "structure_after_r2SCAN": {"cell_angstrom": [10.5, 10.5, 29.0], "elements": "Si O Si O O O O O O Si O O Si O O O Si O O O Si O O O Si O O O O O Si O Si Si Si Si Si Si O O O O O Si Si O O O Si O O Si O Si Si O O Si O Si O O O O Si O O O O O Si O O Hf O O O O O O O O Hf Hf O Hf O O Hf O O O O O O O O O Hf Hf Hf Hf Hf Hf Hf O Hf O O O O O Hf Hf Hf Hf O O O Hf O O O Hf O O O Hf O O O O O Hf Hf O O O O Hf O Hf O O Ti Ti Dy Ti O O Ti O O O O O O Ti O Ti O Dy O O O O O", "tags": "00101001100001000111111100000101000011100011011011010110011001000110111021122122111211212121211222121211122111121121221122221122221212211212122111111111111111111111111", "positions_angstrom": [[4.132, 8.754, 5.956], [2.688, 8.373, 5.254], [1.779, 9.332, 12.801], [7.721, 10.191, 6.317], [8.303, 8.364, 12.133], [3.812, 10.216, 6.564], [1.936, 1.716, 6.074], [4.295, 2.608, 10.317], [3.104, 8.726, 12.085], [5.612, 3.394, 6.668], [0.353, 2.418, 8.164], [10.269, 0.332, 6.67], [8.254, 7.881, 8.491], [9.118, 2.733, 10.376], [8.756, 3.938, 7.926], [3.432, 5.638, 8.374], [9.342, 2.672, 8.758], [1.901, 1.745, 10.716], [6.634, 9.176, 13.848], [6.694, 1.794, 10.307], [4.081, 8.972, 10.789], [6.334, 4.385, 10.55], [8.646, 0.264, 11.375], [1.496, 6.408, 10.14], [0.407, 1.832, 6.626], [3.043, 1.366, 8.344], [9.001, 9.326, 8.474], [4.945, 4.82, 6.245], [0.233, 7.231, 5.576], [0.417, 9.315, 11.855], [9.237, 6.753, 6.014], [3.593, 7.934, 9.664], [8.638, 3.799, 6.3], [2.546, 6.866, 8.999], [3.883, 5.871, 6.819], [1.753, 7.31, 6.101], [1.789, 5.569, 11.524], [8.027, 1.749, 11.218], [3.864, 0.006, 10.37], [9.83, 2.774, 5.799], [2.514, 5.866, 5.924], [5.71, 3.415, 8.272], [10.488, 2.006, 12.552], [1.542, 1.856, 12.283], [7.04, 8.724, 6.098], [8.37, 5.021, 12.163], [1.481, 8.767, 14.284], [8.46, 1.379, 8.28], [5.759, 3.065, 9.843], [2.096, 0.451, 13.008], [4.424, 7.41, 6.844], [6.974, 7.885, 11.239], [5.634, 8.903, 5.294], [6.776, 5.058, 11.948], [9.375, 9.648, 12.297], [9.16, 6.843, 7.637], [8.917, 5.226, 5.586], [3.276, 1.429, 9.922], [7.774, 7.396, 9.921], [3.354, 1.25, 6.775], [6.888, 8.104, 7.62], [0.561, 4.493, 11.694], [7.098, 3.296, 6.003], [4.581, 2.198, 6.264], [8.854, 0.055, 7.43], [2.502, 2.815, 13.19], [7.837, 2.504, 12.637], [1.863, 7.658, 7.721], [6.318, 6.611, 11.95], [5.708, 8.864, 11.001], [5.974, -0.285, 14.888], [8.114, 7.74, 5.351], [9.926, 1.444, 23.258], [7.402, 9.18, 17.767], [8.628, 4.689, 19.615], [7.116, 1.441, 23.308], [9.926, 4.946, 23.256], [5.851, 8.175, 18.74], [2.186, 3.192, 21.496], [4.682, 8.442, 23.259], [9.077, 3.25, 17.43], [0.789, 7.939, 16.538], [8.661, 5.482, 15.472], [11.221, 10.191, 22.885], [3.057, 6.693, 17.774], [4.791, 3.374, 19.167], [4.677, 1.449, 23.254], [7.18, 6.571, 14.716], [8.554, 1.443, 21.785], [3.861, 1.477, 19.523], [4.718, 6.692, 21.299], [0.765, 8.479, 19.291], [9.932, 8.444, 23.258], [9.1, 10.332, 17.501], [3.532, 10.12, 17.728], [4.674, 4.946, 23.26], [7.116, 4.942, 23.309], [4.711, 3.199, 21.299], [2.458, 1.412, 17.845], [5.971, 6.693, 22.885], [1.126, 6.726, 14.837], [3.305, 4.944, 21.783], [10.24, 3.095, 19.179], [2.159, 8.582, 17.944], [4.568, 6.679, 19.176], [7.437, 3.193, 21.495], [11.223, 6.693, 22.88], [5.886, 5.23, 18.642], [6.021, 9.577, 16.348], [9.696, 6.829, 14.302], [0.768, 4.949, 18.91], [9.963, 3.192, 21.301], [2.093, 4.842, 17.324], [10.224, 9.762, 15.858], [8.553, 4.943, 21.784], [4.878, 10.049, 19.228], [9.966, 10.191, 21.301], [1.867, 4.943, 23.306], [1.756, 6.353, 12.965], [10.161, 10.328, 19.194], [1.866, 1.442, 23.312], [7.123, 8.444, 23.31], [7.44, 10.192, 21.493], [5.966, 3.193, 22.883], [6.537, 2.856, 18.428], [2.565, 1.42, 15.817], [7.442, 6.694, 21.498], [5.974, 10.191, 22.883], [2.19, 10.193, 21.496], [4.716, 10.19, 21.302], [10.797, 5.222, 16.177], [9.966, 6.694, 21.298], [3.476, 8.434, 19.692], [3.309, 8.444, 21.785], [3.302, 1.443, 21.786], [9.389, 9.746, 13.903], [3.545, 4.939, 19.716], [2.192, 6.695, 21.491], [8.336, 5.992, 17.368], [11.217, 3.192, 22.885], [1.049, 2.94, 17.292], [8.558, 8.443, 21.786], [1.873, 8.441, 23.308], [9.012, 1.493, 19.708], [10.204, 2.936, 15.988], [3.431, 1.456, 14.351], [3.744, 4.655, 13.573], [7.501, 4.335, 18.131], [7.249, 3.926, 15.665], [3.261, 4.962, 11.52], [8.018, 8.066, 14.275], [8.54, 8.542, 15.995], [3.487, 3.314, 17.638], [9.643, 3.876, 14.37], [4.478, -0.012, 14.325], [4.728, 2.785, 14.588], [2.688, 5.428, 15.401], [6.599, 2.88, 14.343], [5.949, 4.369, 13.153], [9.645, 3.721, 12.507], [10.238, 1.286, 15.494], [9.845, 6.68, 18.981], [8.655, 8.588, 19.494], [1.048, 1.486, 19.372], [6.787, 1.144, 14.846], [6.601, 0.175, 18.744], [1.064, -0.169, 17.45]]}, "notes_on_the_results": {"known_limit": "Where our DFT code holds a lanthanide's 4f shell in the core, it uses pslibrary's PAW files with an added f projector. That projector was set by agreement with VASP, so a repeat in VASP isn't wholly independent. "}, "run_times": ["melt and quench of 2 cells with the learned potential PET-MAD, 64 runs (167 atoms): 2,048 to 5,146 s each on 4 vCPUs (AMD EPYC, Intel Xeon).", "r²SCAN relaxation in our DFT code, 127 runs (167 atoms): 100 to 1,174 s each on 16 vCPUs (AMD EPYC, Intel Xeon).", "HSE06 single point in our DFT code, 4 runs (167 atoms): 507 to 1,115 s each on 16 vCPUs (AMD EPYC, Intel Xeon)."]}